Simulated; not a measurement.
{"formula": "SnTe", "space_group": "R3m", "property": "shifts of the vibrations at Γ with pressure", "method": {"name": "harmonic modes at Γ, from force constants by displacements in r²SCAN+rVV10, in cells with 1% less and more volume, with the shape and atoms relaxed", "program": "The DFT code, with our own scripts for the modes and their slopes", "known_error": "In our tests on 14 insulators without moments, half of 62 measured slopes, all under 10 cm⁻¹ per GPa, were met within 0.4, and nine in ten within 1.1."}, "notes": ["A Grüneisen parameter is −d ln ν/d ln V, and a slope is that times the frequency over the bulk modulus, both at zero pressure and 0 K.", "Under 50 cm⁻¹ neither a Grüneisen parameter nor a slope counts as a value, since a small error in the forces can change them much.", "In our tests, two codes' Grüneisen parameters differed by up to 0.15 for lines above 170 cm⁻¹, and mostly by up to 0.4 for those from 90 to 150, and none under 90 was compared. For a line near 90 cm⁻¹ that pressure softens fast, they were −5.9 and −4.4.", "Polar modes are taken at their transverse frequencies.", "The values leave out spin–orbit coupling.", "The remaining notes are on the crystal's structure and ground state.", "The ground state's two gaps alone don't show whether spin–orbit coupling has inverted the bands.", "With spin–orbit coupling a gap in r²SCAN+rVV10 is usually too narrow, unless the bands are inverted, so it needn't be nearer the real one than the gap without."], "caution": "The crystal's structure or ground state is in some doubt; see the notes after the results.", "structure": {"cell": {"a": 4.469, "c": 11.078}, "sites": [["Sn", "3a", 0, 0, 0], ["Te", "3a", 0, 0, 0.4852]], "relaxed_in": "r²SCAN+rVV10", "starting_structure": "a calculated one from the Open Quantum Materials Database"}, "values": {"highest_mode_slope_cm-1_per_GPa": -15.8, "highest_mode_gruneisen_parameter": -9.2, "least_gruneisen_parameter_of_modes_from_50_cm-1": -9.2, "modes": [{"frequency_cm-1": 38, "symmetry": "E", "allowed_in": "Raman and infrared", "gruneisen_parameter": null, "slope_cm-1_per_GPa": null, "kinetic_energy_and_motion": "Sn 52%, Te 48%"}, {"frequency_cm-1": 62, "symmetry": "A1", "allowed_in": "Raman and infrared", "gruneisen_parameter": -9.2, "slope_cm-1_per_GPa": -15.8, "kinetic_energy_and_motion": "Sn 52%, Te 48%"}], "bulk_modulus_GPa": 36, "percent_change_of_axes_for_1_percent_of_volume": {"a": 0.22, "c": 0.56}}, "measured": ["Measured on SnTe (cubic, Fm-3m): bulk modulus 45.7 GPa (single crystal, 80 K, from single-crystal elastic constants).", "Measured on SnTe (cubic, Fm-3m): bulk modulus 44.7 GPa (single crystal, 150 K, from single-crystal elastic constants).", "Measured on SnTe (Fm-3m): bulk modulus 37.8 GPa (isotropic average of measured elastic constants)."], "ground_state": {"method": "r²SCAN+rVV10", "program": "dft", "energy_above_hull_meV_per_atom": 0, "magnetic_order": "none"}, "notes_on_the_results": {"notes": ["A separate calculation of its harmonic spectrum, by frozen waves, found no imaginary mode at its own wavevectors.", "The remaining notes are on the crystal's structure and ground state.", "In r²SCAN+rVV10, a gap as narrow as this crystal's is often half the real one, or less."]}, "run_times": {"this_property": ["r²SCAN+rVV10 relaxation in a fixed cell, 7 runs (2 atoms, 9×9×9 k-mesh): from 7 s (1 step) to 12 s (4 steps) on 4 vCPUs (AMD EPYC), summing to 60 s.", "r²SCAN+rVV10 finite-difference Γ-point phonons with their ground state, 4 runs (2 atoms): from 23 s to 44 s (both of those: 13×13×13 k-mesh) on 16 vCPUs, summing to 2.1 min.", "Together these used 37 vCPU-minutes."]}}